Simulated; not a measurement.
{"fragment": "MoO2", "formula": "MoO2", "covered_by": "O*, 16 in the cell, or 11.8 a nm²", "face": "Mo₃Si(110)", "about": "Part of a network of reactions for the thermal atomic layer deposition of Mo3Si on itself. The slab was cut from the crystal at rev-vdW-DF2's lattice (a = 4.891 Å), and is 6.7 Å thick, with its lowest 44% of atoms held and Si outermost. In rev-vdW-DF2 it had the lowest surface energy of 15 endings of 5 low-index faces that aren't polar, each in its smallest cell, at chemical potentials midway between those of the film's equilibria with its two neighbouring solids. In rev-vdW-DF2's tests of this slab with Cl, CO and an adatom, a finer k-mesh than the energies' moved an energy of adsorption by up to 0.008 eV (0.5%), a wider cell (where the site was the same) by 0.005 eV (0.3%), and more held layers by 0.05 eV (3.1%), where the percentages are of those energies' mean size.", "method": "Plane-wave PAW DFT in our DFT code. rev-vdW-DF2 made the structures and vibrations, from starts that learned potentials proposed, and r²SCAN+rVV10, optB88-vdW and RPBE are single points on those structures. optB88-vdW is close kin to rev-vdW-DF2, so their agreement shows little. RPBE has no dispersion, so it binds large fragments too weakly, to the slab and to each other. A star marks what is adsorbed. Energies are electronic, with no zero-point energy unless they say so. PET-MAD ran with D3 dispersion. The slab is Mo48Si24, with its lowest 32 atoms held, in a cell of 1.35 nm² by 22.5 Å, with a dipole correction. Its k-mesh is 2×2 shifted for structures and 3×3 shifted for energies, which are extrapolated from a Gaussian smearing of 0.2 eV. Each energy had a search for lower electronic states. rev-vdW-DF2's also tested for a magnet, and the other methods have spin only where it found one. In a bond or a structure the slab's atoms are marked (s) and the layer's (l), and z is from the slab's highest atom under the layer alone. Atoms count as bonded within 1.22 times the sum of their covalent radii plus 0.1 Å, and hollows of different stacking aren't told apart. Wavenumbers are with the slab held still, so by the reduced mass the stretch of a bond to one of its atoms is too low, by up to about half where that atom is much the lighter. The layer is held still too, so the stretch of a heavy atom's bond to one of its light atoms can be several times too low. The layer's copies are spectators, and whatever the equation names is added to them. Every structure has that same count, which stay whole on the slab but are arranged anew, and its energy is taken against the layer alone, as its own search arranged it, which needn't be the lowest way. What is added can squeeze the spectators into the rest of a small cell, which can cost more than on a wide face at this coverage. Only a metal atom that is added, bare or in a complex, may bond to spectators, and not if one of its ligands is their like. Any other bond to one counts as another species, and so as another step. Whether such a layer would form, or last at a process's temperature, isn't tested here.", "the_layer_alone_in_rev-vdW-DF2": {"copies_by_their_bonds": {"O to 2 Mo and 1 Si": 14, "O to 2 Si": 2}, "it_rebuilds_the_face": "It moves atoms of the slab by up to about 1.1 Å."}, "known_errors": ["Against 9 binding energies of H, O and small molecules on Ru, Rh and Ir, derived from measurements, the mean absolute error was 0.33 eV (29% of the mean size) in rev-vdW-DF2, 0.49 (43%) in r²SCAN+rVV10, 0.33 (29%) in optB88-vdW and 0.29 (25%) in RPBE. In rev-vdW-DF2, all of them were too strong. RPBE's error is mostly that of NH₃ and two alkanes, which it binds too weakly or not at all. In rev-vdW-DF2, 7 differences between them of over 0.2 eV (0.61 on average) were 25% off, and 100% had the right sign. So rev-vdW-DF2 missed our pass mark (0.2 eV and 25%, with differences under 50% off and 85% right in sign). Trends between faces are barely tested. No measured case had a halogen, a precursor or a large ligand, or was on Mo or a compound.", "In all 26 whole reactions that were checked against tabulated enthalpies (of metal halides, carbonyls and RuO₄), all four methods put the way from the gaseous precursor to the film too far uphill, by a mean 1.6 to 1.9 eV a molecule (47% to 57% of the mean size). Their spread doesn't show this error, and how it's shared among the steps is unknown.", "That check is of clean faces. Among spectators only two values were checked, water's binding among O on Ru and CO's barrier to burning among O on Rh (with 0.44 of a layer, against the measured 0.5), and the mean absolute error was 0.18 eV (20% of the mean size) in rev-vdW-DF2, 0.33 (37%) in r²SCAN+rVV10, 0.18 (21%) in optB88-vdW and 0.27 (30%) in RPBE. These are too few for a pass.", "A lower arrangement may exist. A fragment that is no step's reactant has seldom had such a start.", "Of 161 random states and tops on covered faces, a search twice as long from another seed found one lower by over 0.1 eV for 29 (18%), by 1.12 eV at most, and only a higher one for 25. It found one for 1 of the 2 that had none.", "In 14 random cases with no spin in the narrower cells, VASP's r²SCAN+rVV10 gave the saddles' heights over their two ends within 0.008 eV of this program's on average (1.0% of their mean size), and 0.04 eV at worst."], "search": "The learned potential PET-MAD relaxed 120 starts, and then 64 changes to the lowest. Some were set aside, as it bonded to a spectator (70 starts); one of the slab's atoms left its site (2 starts). Another learned potential relaxed the lowest again. DFT relaxed 5 of the proposed structures.", "reaction": "MoO2(g) → MoO2*", "its_energy_eV": {"covered": {"rev-vdW-DF2": -5.27, "r²SCAN+rVV10": -5.75, "optB88-vdW": -5.25, "RPBE": -3.71, "range": "2.04 eV, 41% of their mean size (0.50 eV without RPBE)", "signs": "agree"}, "clean": {"rev-vdW-DF2": -5.83, "r²SCAN+rVV10": -5.94, "optB88-vdW": -5.75, "RPBE": -4.67}}, "rise_from_the_clean_face_eV": {"rev-vdW-DF2": 0.56, "r²SCAN+rVV10": 0.19, "optB88-vdW": 0.51, "RPBE": 0.96, "range": "0.77 eV, 139% of their mean size (0.37 eV without RPBE)", "signs": "agree"}, "in_rev-vdW-DF2": {"bonded": "Mo to 3 Mo and 3 Si; O to 1 Si (×2)", "bonded_on_the_clean_face": "Mo to 3 Mo and 3 Si; O to 1 Si (×2)", "bonds_to_the_slab_Å": {"Mo1–Si(s)": [2.42, 2.58, 2.61], "Mo1–Mo(s)": [2.8, 3.0, 3.03], "O2–Si(s)": [1.7], "O3–Si(s)": [1.67]}, "own_bonds_Å": {"Mo1–O2": 1.86, "Mo1–O3": 1.88}, "bader_charge_e": -1.35, "bader_charges_e": {"Mo1": 1.12, "O2": -1.22, "O3": -1.25}, "work_function_eV": {"the_layer_alone": 5.89, "with_it": 5.81}, "to_the_nearest_spectators_Å": ["O2–O(l) 2.54", "O3–O(l) 2.77", "O3–O(l) 3.21"], "structure_Å": "Mo1 0.00 0.00 0.62; O2 0.92 -1.50 1.24; O3 -1.55 0.73 1.38; Mo(s) -0.92 1.06 -2.07; Mo(s) 1.07 -0.38 -2.16; Mo(s) -1.41 -1.67 -1.12; Si(s) 1.22 1.79 -0.46; Si(s) -2.49 0.51 0.01; Si(s) 0.97 -2.20 -0.31; O(l) 2.43 -2.95 -0.19; O(l) -3.78 1.50 -0.08; O(l) -2.24 3.51 -0.07"}, "doubts": ["Some of these results are doubtful; see the notes after them."], "notes_on_the_results": {"doubts": ["MoO2*, with the layer, moves an atom of the slab by about 1.05 Å, so it doesn't simply lie on the face as that was cut."]}, "run_times": ["a search for a fragment's layers with the learned potential PET-MAD (104 atoms): 3,660 s on 16 vCPUs (AMD EPYC).", "anneals by molecular dynamics, and relaxations with a learned potential, and not DFT (88 atoms): 90 s on one shared H100.", "relaxations with a learned potential, and not DFT, 2 runs (88 to 91 atoms): 2 s each on one shared H100.", "rev-vdW-DF2 relaxation of a slab in our DFT code, 10 runs (88 to 91 atoms): 62 to 507 s each on 16 vCPUs (AMD EPYC, Intel Xeon).", "rev-vdW-DF2 single point on a slab in our DFT code, with a search for lower electronic states, 3 runs (88 to 91 atoms): 33 to 503 s each on 16 vCPUs (AMD EPYC).", "a search for a fragment's poses with the learned potential PET-MAD (75 atoms): 308 s on 16 vCPUs (AMD EPYC).", "a search for a fragment's poses among spectators with the learned potential PET-MAD (91 atoms): 530 s on 16 vCPUs (Intel Xeon).", "r²SCAN+rVV10 single point on a slab in our DFT code, with a search for lower electronic states, 2 runs (88 to 91 atoms): 220 to 735 s each on 16 vCPUs (AMD EPYC, Intel Xeon).", "optB88-vdW single point on a slab in our DFT code, with a search for lower electronic states, 2 runs (88 to 91 atoms): 45 to 63 s each on 16 vCPUs (AMD EPYC).", "RPBE single point on a slab in our DFT code, with a search for lower electronic states, 2 runs (88 to 91 atoms): 42 to 64 s each on 16 vCPUs (AMD EPYC).", "rev-vdW-DF2 force constants of an adsorbate by finite differences in our DFT code (91 atoms): 665 s on 16 vCPUs (Intel Xeon)."]}